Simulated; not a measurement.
{"formula": "PaGeO4Cl", "space_group": "C2/m", "property": "spin–orbit splittings at the band edges", "method": {"name": "r²SCAN with spin–orbit coupling", "program": "dft", "known_error": "In our tests on 11 semiconductors with no atom heavier than tellurium, r²SCAN's split-off energies were typically 5% under the measured ones (in Carrier and Wei, arXiv:cond-mat/0403409), while its gaps are usually too narrow, and its spin splittings have had only one test against measurement (Sakano et al., arXiv:1205.3005)."}, "notes": ["The bands, and so the gap, were made self-consistent with spin–orbit coupling, with no atom moved.", "The crystal has an inversion, which with time reversal keeps every level twofold, so no band's spins are split.", "Coordinates of k are in the reciprocal axes of the conventional cell.", "The remaining notes are on the crystal's structure and ground state.", "Few compounds of Pa have been made, so a missing competing phase is likelier than usual.", "Where empty 5f levels set the gap, that in r²SCAN can be far narrower than a hybrid functional's, and we haven't tested it against measurement.", "With spin–orbit coupling a gap in r²SCAN is usually too narrow, so it needn't be nearer the real one than the gap without."], "structure": {"cell": {"a": 10.09, "b": 6.918, "c": 6.774, "beta": 107.01}, "sites": [["Pa", "4i", 0.2416, 0, 0.142], ["Ge", "4i", 0.3627, 0, 0.7276], ["O", "4i", 0.287, 0, 0.4635], ["O", "4i", 0.4584, 0, 0.2117], ["O", "8j", 0.1993, 0.3098, 0.1485], ["Cl", "4i", 0.0152, 0, 0.7715]], "relaxed_in": "r²SCAN", "starting_structure": "a calculated one from the Alexandria database"}, "values": {"r²SCAN_gap_without_the_coupling_eV": 2.98, "r²SCAN_gap_with_the_coupling_eV": 2.82, "valence_top_at": "near k = (0.17, 0, 0)", "conduction_bottom_at": "zone-boundary point k = (1, 0, −0.5)", "valence_spin_splitting_meV": 0, "valence_spin_splitting_coefficient_α_eV_Å": 0, "conduction_spin_splitting_meV": 0, "conduction_spin_splitting_coefficient_α_eV_Å": 0}, "ground_state": {"method": "r²SCAN", "program": "dft", "energy_above_hull_meV_per_atom": 40, "magnetic_order": "none"}, "notes_on_the_results": {"notes": ["Without the coupling, neither edge is a threefold level that lies clear of the other bands, so no split-off energy is given."]}, "run_times": {"this_property": ["r²SCAN+SOC single point with band energies (14 atoms, 48 k-points, with a search for the band edges over many further k-points): 20 s on 16 vCPUs (Intel Xeon)."]}}